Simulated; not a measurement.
{"formula": "InSbCl6", "space_group": "P3", "property": "refractive index and optical absorption", "method": {"name": "r²SCAN+rVV10 by independent particles, moved to HSE06's gap, without excitons, local fields, phonons or spin–orbit coupling", "program": "dft", "known_error": "In our tests on 54 crystals with direct gaps over 1.2 eV, it missed the refractive index measured below the gap by 3% on average, while Abbe numbers were about a quarter too high, and absorption near the edge was often only half the measured."}, "notes": ["Local fields would lower the index and the absorption most for light polarised perpendicular to its layers. In our tests on four layered semiconductors, that index less the one within the layers was 0.2 to 0.6 too high, so a large birefringence may be half the real one, and a small one many times too small or of the wrong sign. If p, d or f levels of Sb form a band edge, spin–orbit coupling mixes them, which can brighten a weak or forbidden transition, though not one that parity forbids.", "The onsets share the error of HSE06's gap. In our tests on 31 oxides and halides of Zn, Cd, Ga, In, Ge, Sn or Sb, HSE06's gap was nearly always narrower than the measured one, by 0.55 eV on average.", "The remaining notes are on the crystal's structure and ground state.", "The crystal's structure is within 0.1 Å of space group P312.", "The gap of a halide in r²SCAN+rVV10 is typically 25 to 35% too narrow, by our tests."], "caution": "Some of these results are doubtful; see the notes after them.", "structure": {"cell": {"a": 6.58, "c": 5.986}, "sites": [["In", "1a", 0, 0, 0], ["Sb", "1b", "1/3", "2/3", 0.0006], ["Cl", "3d", 0.0026, 0.6868, 0.2434], ["Cl", "3d", 0.0088, 0.3187, 0.7545]], "relaxed_in": "r²SCAN+rVV10", "starting_structure": "a calculated one from the Open Quantum Materials Database"}, "values": {"refractive_index_at_long_wavelengths": 2.01, "electronic_permittivity": 4.05, "refractive_index_at_589_nm": 2.09, "refractive_index_at_589_nm_by_polarisation": {"across c": 2.11, "along c": 2.05}, "birefringence_at_long_wavelengths": 0.057, "birefringence_at_589_nm": 0.061, "abbe_number": 17, "onset_of_direct_absorption_at_1_per_μm_eV": 3.95, "onset_above_band_gap_eV": 0.28, "onset_of_direct_absorption_at_10_per_μm_eV": 4.08, "direct_absorption_at_589_nm_per_μm": 0, "efficiency_of_an_ideal_solar_cell_0.5_μm_thick_by_direct_absorption_percent": 0.0}, "ground_state": {"method": "r²SCAN+rVV10", "program": "dft", "energy_above_hull_meV_per_atom": 51, "magnetic_order": "none"}, "notes_on_the_results": {"notes": ["Every transition is moved up by 0.56 eV, which makes the least direct gap 3.92 eV, as in HSE06. The band gap in HSE06 is 3.67 eV, and without phonons nothing is absorbed between the two.", "The transition across r²SCAN+rVV10's least direct gap, at A, is weak: its Kane energy 2|p|²/m is 1.00 eV, as a mean over polarisations (0.00 across c and 3.0 along c). The first transition at that point whose mean Kane energy is 1 eV or more lies 0.53 eV higher.", "The polarisations' onsets lie close together: their spread, from where one reaches 1 per μm to where all do, is 0.05 eV.", "Up to 11 eV, the mean ε₂, smoothed by 0.1 eV, has peaks of 5.8 at 4.7 eV, 7.7 at 6.5 eV and 3.9 at 10.1 eV.", "Spin–orbit coupling, which is left out, narrows the least direct gap by 0.17 eV, and may move the onsets by as much.", "The remaining notes are on the crystal's structure and ground state.", "The crystal's relaxation began in space group P1 with 8 atoms in the primitive cell, and ended within 0.03 Å of the higher symmetry of space group P3.", "Started from a learned potential's guess instead, DFT relaxes the crystal into another form, with space group P1 and 27.91 Å³ per atom, which is 4 meV per atom lower."]}, "run_times": {"this_property": ["HSE06 single point with band energies (8 atoms, 36 k-points, bands at 9 k-points): 19 s on 16 vCPUs (AMD EPYC).", "r²SCAN+rVV10 single point with independent-particle optics (8 atoms, 120 k-points, 60-point k-mesh for the optics, 76 bands, k·p interpolation between the k-points): 21 s on 16 vCPUs (AMD EPYC).", "r²SCAN+rVV10 single point with independent-particle optics (8 atoms, 120 k-points, 1 k-point for the optics, 18 empty bands): 11 s on 16 vCPUs (AMD EPYC).", "Together these used 14 vCPU-minutes."]}}